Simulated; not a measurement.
{"formula": "SnP3O9", "space_group": "P-6c2", "property": "Mössbauer parameters", "of": {"nucleus": "119Sn"}, "method": {"name": "r²SCAN", "program": "dft", "known_error": "In our tests its isomer shifts missed 27 measured ones by 0.12 mm/s on average, and its splittings were typically a quarter off, and too large for tin(II)."}, "notes": ["The parameters are for atoms at rest. Velocities are for the γ ray of 23.87 keV. The splitting has the sign of eQVzz, for the excited level's tabulated quadrupole moment Q of −132 mb (Stone, IAEA, INDC(NDS)-0833, 2021).", "The hyperfine field rests on the calculated magnetic order, leaves out its orbital and dipolar parts, and isn't given as a value. At Sb in Pd₂MnSb it was 15% too large (Phys. Rev. C 13, OSTI 7362589).", "The isomer shift is against CaSnO₃ or SnO₂, from the density at the nucleus by a straight line that is fitted to the measured shifts of 27 sites. How well it ranks similar crystals hasn't been tested.", "Spin–orbit coupling is left out, which can move the gradients at and beside Sn. In our tests it moved some heavy elements' by next to nothing, and Bi's in Bi₂Se₃ by over half.", "The gradients are those of the magnetic state, whose order, uneven filling of the orbitals or slight distortion can give a site a gradient or an asymmetry that the structure's symmetry forbids.", "The remaining notes are on the crystal's structure and ground state.", "r²SCAN can choose the wrong magnetic order, or give one to a crystal that really has none."], "caution": "The crystal's structure or ground state is in some doubt; see the notes after the results.", "values": {"sites": {"Sn": {"isomer_shift_mm_per_s": 2.34, "quadrupole_splitting_mm_per_s": 0.33, "Vzz_1e21_V_per_m2": -3.98, "asymmetry": 0.0, "Vzz_axis": "along c", "contact_hyperfine_field_T": null}}}, "structure": {"cell": {"a": 6.765, "c": 10.203}, "sites": [["Sn", "2a", 0, 0, 0], ["P", "6k", 0.1085, 0.3925, 0.25], ["O", "6k", 0.1021, 0.6247, 0.25], ["O", "12l", 0.2638, -0.0049, 0.1251]], "relaxed_in": "r²SCAN", "starting_structure": "a calculated one from the Materials Project"}, "ground_state": {"method": "r²SCAN", "program": "dft", "energy_above_hull_meV_per_atom": 94, "magnetic_order": "antiferromagnetic"}, "notes_on_the_results": {"notes": ["At Sn the calculation gives a contact hyperfine field of size 748.9 T.", "By Löwdin's projections, Sn's valence shell holds 1.31 s and 1.19 p electrons, of which the p orbital along the axis of Vzz holds 0.42 electrons, and the two across it 0.38 each on average. These counts move charge from anions to cations, so they compare only between sites with like neighbours, and to about 0.03 electron. In our tests an imbalance of under 0.2 electron followed the gradient poorly. In a few test crystals an s electron was worth about +3.6 mm/s of shift, and a p electron −0.4.", "The remaining notes are on the crystal's structure and ground state.", "Another structure of this formula, one from the Materials Project in space group P312, lies 61 meV per atom below the crystal.", "Where a spin is spread over several atoms, as here, the gap in r²SCAN was typically about half of HSE06's in our tests.", "By the formula's charges, its Sn has a partly filled s shell, so in the real crystal those ions may split into two valences, and have no moments. In our tests the lowest forms of BaBiO₃, SrBiO₃ and BiO₂ had two Bi sites and no moments."]}, "run_times": {"this_property": ["r²SCAN single point with electric field gradients (52 atoms, 72 k-points, spin-polarised): 1.8 min on 16 vCPUs (Intel Xeon).", "r²SCAN single point (52 atoms, 72 k-points, spin-polarised): 2.8 min on 16 vCPUs (Intel Xeon).", "Together these used 73 vCPU-minutes."]}}